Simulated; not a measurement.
{"formula": "MoN2", "space_group": "P6_3/mmc", "property": "point defect", "of": {"defect": "interstitial H"}, "method": {"name": "HSE06 supercell at one k-point, with the atoms held where r²SCAN left them after a search in PBEsol, and corrected for its size", "program": "VASP 6.6.1, with our DFT code for the band gap and the permittivities, and pydefect 0.10.1 for the correction", "known_error": "Hydrogen's levels were 0.09 eV from measured ones on average in eight semiconductors."}, "notes": ["Charges from +3 to −1 were calculated, in a supercell of 72 atoms whose images lie 9.7 Å apart. There, at one mean-value k-point, away from Γ, VASP relaxed 17 defect structures with PBEsol, and then, with r²SCAN, the best at each charge that the defect held. A relaxation stops, often at its first step in the second functional, once it is predicted to gain under 4 meV more in the first or 8 meV in the second, and that gain is counted. One that runs out of steps may have up to 50 meV left. The size correction (after Kumagai and Oba) uses a static permittivity of 13.0 to 17.4 by axis.", "Only the nearest neighbours are listed, so longer bonds may be left out.", "A shallow level's depth isn't the hybrid's own, since the model takes its mass and permittivity from the study in r²SCAN.", "The remaining notes are on the crystal's structure and ground state.", "The gap in r²SCAN is typically 20 to 30% too narrow, by our tests."], "values": {"host_band_gap_eV": 1.58, "stable_charges": [1, 0], "transition_levels": [{"charges": "+1/0", "above_valence_band_eV": 1.52, "below_conduction_band_eV": 0.05, "kind": "shallow donor"}]}, "structure": {"cell": {"a": 2.912, "c": 7.715}, "sites": [["Mo", "2c", "1/3", "2/3", 0.25], ["N", "4e", 0, 0, 0.0893]], "relaxed_in": "r²SCAN", "starting_structure": "a calculated one from the Open Quantum Materials Database"}, "ground_state": {"method": "r²SCAN", "program": "our DFT code", "energy_above_hull_meV_per_atom": 32, "magnetic_order": "none"}, "notes_on_the_results": {"notes": ["VASP then ran HSE06 on four of the defect's structures and on the perfect cell, with the atoms held. Those are the states that were stable in r²SCAN or might become so, and the hybrid hasn't tested any other charge. The valence-band top is the perfect cell's highest level, moved by r²SCAN's step from its k-point to the true top, and the gap of 1.6 eV is HSE06's by our DFT code.", "As the Fermi level rises through the gap, the defect's charge goes from +1 to 0. (+1/0) is shallow: no deeper state of its electron was found, and a hydrogen-like model with a calculated band mass of 0.98 free-electron masses binds it by roughly 0.054 eV. No negative state was found to be stable in the gap (though the crossing (+1/−1) lies only 0.24 eV inside the conduction band).", "Counting from the valence-band top, the study from r²SCAN's energies, in the same gap, has (+1/0) shallow, about 0.054 eV from the conduction-band bottom by a hydrogen-like model.", "At a charge of +1, it has 3 Mo at 1.72 Å and 3 N at 2.09 Å."]}, "run_times": {"this_property": ["Our DFT code, r²SCAN single point (6 atoms, 192 k-points): 5 s on 4 vCPUs (AMD EPYC).", "Our DFT code, HSE06 single point (6 atoms, 324 k-points): 10 s on 16 vCPUs (AMD EPYC).", "Our DFT code, r²SCAN single point with band energies (6 atoms, 400 k-points, bands at 4 k-points): 5 s on 4 vCPUs (AMD EPYC).", "Our DFT code, r²SCAN DFPT Γ-point phonons, permittivity and Born charges with their ground state (6 atoms, 484 k-points, further k-points of its own for the field's response): 13 s on 16 vCPUs (AMD EPYC).", "pydefect, finite-size charge corrections, 19 runs: 2 s each on 4 vCPUs (Intel Xeon), summing to 38 s.", "Its runs, timed or not, include those on the perfect crystal, and the semilocal search for the defect's structures."]}}